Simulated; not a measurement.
{"formula": "AgGaTe2", "space_group": "I-42d", "property": "the electronic and static permittivities, Born charges and optical vibrations at Γ", "method": {"name": "the dielectric response, starting from the crystal as relaxed in HSEsol", "program": "our DFT code", "as_run": ["Our DFT code calculated the response to a field and the vibrations at Γ by perturbation theory in HSEsol, for the relaxed crystal. The force constants come from a coarser k-mesh than usual, and are corrected by the change that r²SCAN shows between the two."], "in_general": "Perturbation theory gives the electronic permittivity and, except in most magnets, the Born charges. Where it can't take the ground state's functional, another stands in. Harmonic vibrations give the ions' part. Against measurements, r²SCAN's electronic permittivity was typically 5% off (HSE06's 2%), at worst 31% high or 66% low, and the top frequency 3%. Across 120 crystals, r²SCAN's static permittivity was typically 4% off below 20, and 21% above. Our DFT code gives the electrons' response and force constants. A repeat uses VASP. Our own scripts take slopes where runs give only forces or Berry phases, impose symmetry and sum rules, find the modes, and apply Gonze and Lee's formulas."}, "notes": ["Our DFT code calculated the response to a field and the vibrations at Γ by perturbation theory in HSEsol, for the relaxed crystal. The force constants come from a coarser k-mesh than usual, and are corrected by the change that r²SCAN shows between the two."], "caution": "Some of these results are doubtful; see the notes after them.", "structure": {"cell": {"a": 6.29, "c": 12.016}, "sites": [["Ag", "4a", 0, 0, 0], ["Ga", "4b", 0, 0, 0.5], ["Te", "8d", 0.2687, 0.25, 0.125]], "relaxed_in": "HSEsol", "starting_structure": "a measured one from the Crystallography Open Database"}, "values": {"electronic_permittivity": null, "static_permittivity": null, "refractive_index": null, "birefringence": null, "lowest_optical_vibration_at_Γ_in_cm⁻¹": null, "highest_vibration_at_Γ_without_the_longitudinal_shift_in_cm⁻¹": null, "highest_vibration_at_Γ_with_the_longitudinal_shift_in_cm⁻¹": null}, "notes_on_the_results": {"notes": ["This tool's values are printed only as calculated, and are too unsure to count as results. The response to a field didn't converge with the k-points of our usual mesh, and a run on a finer one gave no result.", "Electronic permittivity ε∞, with the ions held: 8.15 in the plane of a and b and 8.21 along c, with a mean of 8.17. Well below the gap and above the vibrations, the mean gives a refractive index of 2.858, and the birefringence is 0.009, with the higher index for a field along c.", "Born charges in e, as means over directions: Ag +1.05, Ga +2.60, Te −1.82 (principal values −2.50, −1.61 and −1.36).", "Static permittivity, with the ions free and the cell held: 9.98 in the plane of a and b and 10.5 along c, with a mean of 10.1. Of the 1.97 that the ions add to the mean, 0.57 comes from the vibration at 210 cm⁻¹ (kinetic energy 75% Ga and 24% Te), 0.46 from that at 204 cm⁻¹ (57% Ga and 43% Te) and 0.32 from that at 203 cm⁻¹ (60% Ga and 40% Te). The lowest vibration that adds 0.1 or more is at 118 cm⁻¹ (61% Ag, 27% Te and 12% Ga), and adds 0.17. The polar vibrations' mean frequency, weighted by what each adds and taken over inverse squares, is 172 cm⁻¹. That leaves out those under 118 cm⁻¹, which together add only 0.05.", "Optical vibrations at Γ, without the longitudinal shift, in cm⁻¹: 34* (×2), 57*, 61, 70* (×2), 118* (×2), 126, 132, 133, 137*, 141* (×2), 147, 203* (×2), 204*, 209, 210* (×2). Those marked * are infrared-active. The lowest one's kinetic energy is 53% Ag and 42% Te, and the highest one's 75% Ga and 24% Te. With the field that a long polar wave brings, the highest frequency in any direction is 225 cm⁻¹, and that vibration's kinetic energy is 70% Ga and 29% Te."], "on_the_method": {"caveats": ["This tool's values are printed only as calculated, and are too unsure to count as results."]}}, "run_times": {"this_calculation": ["Our DFT code, HSEsol DFPT Γ-point phonons with their ground state (8 atoms, 3×3×3 k-mesh): 5.6 min on 16 vCPUs (AMD EPYC).", "Our DFT code, r²SCAN DFPT Γ-point phonons with their ground state (8 atoms, 3×3×3 k-mesh): 2.1 min on 4 vCPUs (AMD EPYC).", "Our DFT code, r²SCAN DFPT Γ-point phonons with their ground state (8 atoms, 5×5×5 k-mesh): 3.3 min on 16 vCPUs (Intel Xeon).", "Our DFT code, HSEsol single point (8 atoms, 32 k-points): 24 s on 16 vCPUs (AMD EPYC).", "Our DFT code, HSEsol DFPT permittivity and Born charges with their ground state (8 atoms, 32 k-points): 7.4 min on 16 vCPUs (AMD EPYC).", "Our DFT code, r²SCAN DFPT permittivity and Born charges with their ground state (8 atoms, 32 k-points): 96 s on 4 vCPUs (AMD EPYC).", "Our DFT code, r²SCAN DFPT permittivity and Born charges with their ground state, 2 runs (8 atoms): 4.2 min (5×5×5 k-mesh, 10×10×10 k-mesh for the field's response in a reduced basis) and 14 min (392 k-points, 896-point k-mesh for the field's response in a reduced basis) on 16 vCPUs (Intel Xeon).", "Our DFT code, HSEsol DFPT permittivity and Born charges with their ground state, unfinished (8 atoms, 147 k-points): 10 h on 32 vCPUs (AMD EPYC).", "Together these used 330 vCPU-hours."]}}